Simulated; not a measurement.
{"formula": "K3Sn5Cl3F10", "space_group": "Cmcm", "property": "band gap", "method": {"name": "HSE06, without phonons or spin–orbit coupling, but for the values that name the coupling", "program": "dft", "known_error": "In our tests on 31 oxides and halides of Zn, Cd, Ga, In, Ge, Sn or Sb, HSE06's gap was nearly always narrower than the measured one, by 0.55 eV on average."}, "notes": ["The change that spin–orbit coupling makes to the gap is from HSE06 made self-consistent with it.", "Coordinates of k are in the reciprocal axes of the conventional cell."], "structure": {"cell": {"a": 4.264, "b": 18.889, "c": 20.405}, "sites": [["K", "4a", 0, 0, 0], ["K", "8f", 0, 0.4419, 0.1634], ["Sn", "4c", 0, 0.7962, 0.25], ["Sn", "8f", 0, 0.1315, 0.1495], ["Sn", "8f", 0, 0.3271, 0.4997], ["Cl", "4c", 0, 0.5785, 0.25], ["Cl", "8f", 0, 0.1793, 0.6137], ["F", "4c", 0, 0.3292, 0.25], ["F", "4c", 0, 0.9056, 0.25], ["F", "8f", 0, 0.0268, 0.129], ["F", "8f", 0, 0.1408, 0.0373], ["F", "8f", 0, 0.3754, 0.6007], ["F", "8f", 0, 0.428, 0.0333]], "relaxed_in": "r²SCAN+rVV10", "starting_structure": "a measured one from the Crystallography Open Database"}, "values": {"band_gap_eV": 3.99, "gap_type": "indirect, but nearly direct", "valence_top_at": "Γ", "conduction_bottom_at": "zone-boundary point k = (0, 1, 0)", "least_direct_gap_eV": 4.01, "least_direct_gap_at": "zone-boundary point k = (0, 1, 0)", "band_gap_with_spin_orbit_eV": 3.97, "least_direct_gap_with_spin_orbit_eV": 3.99}, "ground_state": {"method": "r²SCAN+rVV10", "program": "dft", "energy_above_hull_meV_per_atom": 0, "band_gap_eV": 3.39, "band_gap_with_spin_orbit_eV": 3.37, "magnetic_order": "none"}, "run_times": {"this_property": ["HSE06 single point with band energies (42 atoms, 12 k-points, bands at 6 k-points): 56 s on 32 vCPUs (AMD EPYC).", "HSE06 single point (42 atoms, 12 k-points): 31 s on 32 vCPUs (AMD EPYC).", "HSE06+SOC single point (42 atoms, 12 k-points): 3.3 min on 32 vCPUs (AMD EPYC).", "Together these used 2.5 vCPU-hours."]}}